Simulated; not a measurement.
{"property": "adsorption energy", "adsorbate": "RuCp2", "adsorbate_name": "bis(cyclopentadienyl)ruthenium", "adsorbate_formula": "C10H10Ru", "surface": "amorphous SiO₂ with 4.1 OH per nm²", "series": ["Adsorption of compounds of Ru on amorphous SiO₂ with 4.1 OH per nm², changing the ligands", "Adsorption of the compounds MCp2 on amorphous SiO₂ with 4.1 OH per nm², changing the central atom M", "Adsorption of RuCp2 on hydroxylated amorphous oxides, changing the oxide", "Adsorption of RuCp2 on hydroxylated SiO₂, changing its form and face", "Adsorption of RuCp2 on the metals, nitrides and oxides that meet in selective deposition, changing the surface", "Adsorption of RuCp2 on amorphous SiO₂, changing how the surface is ended"], "definition": "The energy of the slab with one adsorbate, less those of the relaxed clean slab and the free adsorbate, so that a negative one means binding. It has no zero-point, thermal or spin–orbit term.", "method": "Plane-wave PAW DFT, with a dipole correction and Gaussian smearing of 0.01 eV, extrapolated to none. r²SCAN+rVV10 relaxed the slabs at a cutoff of 570 eV with the Γ point. rev-vdW-DF2, RPBE-D3, HSE06-D3 and ωB97M-V are self-consistent single points on those structures, at 510 eV (570 for ωB97M-V). D3 is the dftd3 library's, with zero damping for RPBE and Becke–Johnson damping for HSE06. The free adsorbate is in a box, at Γ, relaxed from a conformer that the learned potential OrbMol chose. The DFT code's cutoffs are the middle of a smooth edge, and its single points have its search for lower electronic states. The slab's runs have no spin, and that with the adsorbate was tested for a magnetic state.", "slab": "The slab was cut from a glass that the learned potential PET-MAD-S 1.6 quenched from the melt, and that r²SCAN+rVV10 relaxed to zero stress. Its lower part is held, and the cut bonds there are capped with H or OH. That potential chose which silanols to condense, and annealed the top, and r²SCAN+rVV10 then chose among several forms. Its cell has 60 O, 29 Si and 12 H, and one adsorbate on one side, which is 0.69 per nm².", "search": "The learned potential PET-MAD with D3 and another learned potential proposed poses from 240 starts and 48 further moves. DFT took a few steps in 14 trials, and went on to relax 3. The search was for the whole molecule, and didn't look for its reactions, whose products may lie much lower. A further search with PET-MAD, from 80 more starts, let the molecule's ligands slip on its metal, and DFT's trials include its best whole poses. Starts were put in contact, so a barrier may lie between the gas and a structure here.", "known_errors": "Against 14 measured energies of small molecules on hydroxylated silica, r²SCAN+rVV10 failed our check. It missed them by 0.51 eV on average (95% of their mean), mostly binding too strongly, and changes between like cases by 0.30 eV (326%). The other methods' errors in the energies were 83% in rev-vdW-DF2, 78% in RPBE-D3, 101% in HSE06-D3 and 93% in ωB97M-V. All but one of those cases set a powder against the best site of a small patch of glass, which has deep hollows and strained Si. They leave out additions across a Si–O bond, by a rule made after the first results. On quartz, the one crystal, r²SCAN+rVV10's error was 5%. None of those adsorbates had Ru. In 76 adsorptions of molecules on silicon and, less often, its oxide and nitride, mostly weak ones, the mean differences from our values corrected to CCSD(T) were 8% (0.05 eV) for r²SCAN+rVV10, 10% for rev-vdW-DF2, 12% for ωB97M-V, 15% for RPBE-D3 and 17% for HSE06-D3. In 70 random cases, two searches that were at least as thorough as this one differed by over 0.05 eV in five (by up to 1.2 eV, or about 50%), and in a sixth only one of them found a minimum with the molecule whole. So a lower structure is missed in a few per cent or more. In 25 cases, 1.3 to 2 times the area moved the energy by 0.02 eV on average (1%), and 0.19 at most. In 27 cases on nine crystalline faces, a slab half as thick again moved it by 0.01 eV on average (1%) and 0.08 at most, but on rutile TiO₂(110) the thickness moved it by up to 0.3 eV (12%). ", "notes": ["This is one patch of 1.5 nm² of one glass, whose sites differ from each other and from other patches'. It has strained small rings, and hollows about 5 Å deep.", "The energies here count from a higher, metastable form."], "adsorption_energy_eV": {"r²SCAN+rVV10": -1.01, "rev-vdW-DF2": -0.9, "RPBE-D3": -1.01, "HSE06-D3": -1.04, "ωB97M-V": -1.04}, "agreement": "The 5 functionals agree on the sign. They span 0.14 eV, or 14% of r²SCAN+rVV10's value.", "log10_of_the_desorption_rate_per_s": {"about": "Only an estimate, which takes the binding energy for the barrier. Its prefactor of 1e16 per second is assumed, and could be off by two or three powers of ten. Each 0.1 eV of error in the energy is about another, and r²SCAN+rVV10 mostly binds too strongly, so the true rate is probably higher, and may lie outside the range. A reaction may come first.", "150 °C": {"r²SCAN+rVV10": 4, "range_over_the_functionals": [4, 5]}, "300 °C": {"r²SCAN+rVV10": 7, "range_over_the_functionals": [7, 8]}}, "in_r²SCAN+rVV10": {"geometry": {"about": "A bond here is a distance within 0.4 Å of the sum of two covalent radii, or 0.3 Å with H.", "binding": "No atom of it is within bonding distance of the surface, and it has no ordinary hydrogen bond.", "pair_that_comes_nearest_to_a_bond_ang": {"adsorbate Ru to surface H": 2.58}, "height_of_its_lowest_C_over_the_outermost_O_ang": -0.91, "its_most_changed_bonds_free_and_adsorbed_ang": {"Ru–C": [[2.178, 2.196], [2.177, 2.192], [2.177, 2.19], [2.177, 2.189]]}, "largest_move_in_the_slab_but_for_H_ang": {"O": 0.24}, "shortest_distance_to_its_periodic_images_ang": 6.66}, "parts_of_the_energy_eV": {"straining_the_slab": 0.14, "straining_the_adsorbate": 0.04, "joining_the_two_in_those_shapes": -1.19}, "rVV10's_term_within_the_whole_eV": -0.47, "bader_charges_e": {"net_on_the_adsorbate's_atoms": 0.11}, "dipole_of_the_free_adsorbate_debye": 0.0, "shift_of_the_vacuum_level_on_adsorption_eV": -0.31, "other_relaxed_structures": [{"binding": "No atom of it is within bonding distance of the surface, and it has no ordinary hydrogen bond.", "energy_from_the_same_zero_eV": -0.93}], "structure": {"about": "In Å, from the slab's nearest atom, with z along the outward normal.", "cell_ang": [[12.048, 0.0, 0.0], [-0.184, 12.041, 0.0], [0.0, 0.0, 32.0]], "adsorbate": ["Ru 1.52 -1.71 1.19", "C 3.41 -2.45 0.36", "C 3.43 -1.03 0.36", "C 2.36 -0.57 -0.47", "C 1.68 -1.71 -0.98", "C 2.33 -2.88 -0.47", "H 4.09 -3.09 0.89", "H 4.13 -0.40 0.89", "H 2.16 0.47 -0.70", "H 0.84 -1.71 -1.66", "H 2.05 -3.90 -0.67", "C 1.30 -1.00 3.24", "C 1.36 -2.42 3.24", "C 0.25 -2.92 2.50", "C -0.51 -1.80 2.03", "C 0.14 -0.61 2.49", "H 1.99 -0.33 3.71", "H 2.12 -3.02 3.72", "H 0.01 -3.96 2.32", "H -1.44 -1.84 1.48", "H -0.20 0.40 2.33"], "nearest_atoms_of_the_slab": ["H 0.00 0.00 0.00", "H -0.22 -3.27 -0.08", "O -1.10 -2.97 -2.83", "O -0.58 -4.08 -0.47", "O 2.19 2.38 -2.54", "O 1.94 -0.21 -3.67", "O -0.75 0.51 -0.37", "O 3.17 -5.22 -2.98", "H -2.55 0.14 -0.33", "O 2.16 -2.89 -4.04", "O 0.40 2.92 -0.80", "Si 1.52 -1.49 -4.60", "Si 1.40 1.32 -3.51", "Si -0.62 1.77 -1.38", "O -0.10 -1.52 -4.69", "O -0.09 1.29 -2.87", "O 6.45 -4.07 -1.29", "Si -1.53 -4.11 -1.77", "H -4.29 -1.08 -0.20", "Si 1.39 3.65 -1.87", "O -4.55 -2.02 -0.07", "Si 2.22 -4.52 -4.11", "Si -1.38 -2.44 -4.33", "Si 3.77 -6.56 -2.30", "O 2.68 -7.34 -1.37", "O -3.47 0.31 -0.62", "O 0.74 -5.08 -3.85", "O 4.97 -6.16 -1.31"]}}, "orbital_levels_from_the_vacuum_eV": {"about": "A thin slab's edges differ from a thick crystal's, and may be those of either face. An empty level within 1.2 eV of the vacuum is left out.", "r²SCAN+rVV10": {"clean_slab_over_the_whole_zone": {"highest_filled": -8.15, "lowest_empty": -1.94}, "free_adsorbate": {"highest_filled": -4.82}, "with_the_adsorbate_on_the_mesh": {"highest_filled": -5.49, "lowest_empty": -1.58, "shares_of_those_on_the_adsorbate": [0.96, 0.04]}}, "HSE06": {"clean_slab_over_the_whole_zone": {"highest_filled": -9.09, "lowest_empty": -1.75}, "free_adsorbate": {"highest_filled": -5.63}, "with_the_adsorbate_on_the_mesh": {"highest_filled": -6.23, "lowest_empty": -1.37, "shares_of_those_on_the_adsorbate": [0.98, 0.04]}}}, "runs_below": "They are those on the slab with its adsorbate, and any that ran out of memory. The references' had like inputs, and are left out with their warnings. The first steps were stopped after six on purpose, which the DFT code can call a failure.", "run_times": ["relaxations with a learned potential, and not DFT (122 atoms): 69 s on one shared H100.", "search for poses with the learned potential PET-MAD-S 1.6.0 and D3, 2 runs (122 atoms): 1,534 to 1,871 s each on 16 vCPUs (AMD EPYC).", "r²SCAN+rVV10 first steps from several poses in the DFT code, 4 runs (122 atoms): 193 to 452 s each on 8 vCPUs (AMD EPYC).", "r²SCAN+rVV10 relaxation, 3 runs (122 atoms): 49 to 447 s each on 8 vCPUs (AMD EPYC).", "r²SCAN+rVV10 single point, 2 runs (122 atoms): 191 to 270 s each on 8 vCPUs (AMD EPYC).", "rev-vdW-DF2 and RPBE single points (122 atoms): 60 s on 8 vCPUs (AMD EPYC).", "HSE06 single point (122 atoms): 13 s on one H200.", "ωB97M-V single point (122 atoms): 21 s on one H100."]}